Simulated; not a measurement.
{"formula": "CaB2C2", "space_group": "P4/mbm", "property": "optical response and colour of a metal", "method": {"name": "r²SCAN", "program": "dft", "known_error": "In our tests on 21 metals, its reflectance near 633 nm missed the measured one by 4 percentage points in the median, but by 19 to 28 in copper, TiN and AuAl₂, and in an earlier test by 38 in VN."}, "notes": ["The spectrum is that of independent particles, without local fields or spin–orbit coupling. The free electrons' damping isn't calculated, but taken as 0.1 eV. The transitions between bands are smeared by 0.1 eV, and their lifetimes, which would smooth peaks and dips, are left out.", "A reflectance is a flat surface's at normal incidence, and the colour is that of its mirror reflection in daylight. They and ε are means over polarisations. The film is free-standing and has that mean ε, and the sunlight is AM1.5G. The sphere is far smaller than the wavelength, and a value for a range is a mean over photon energy.", "The lowest plasmon is taken as the first energy at which ε₁ rises through zero with an ε₂ under 2, or under 5 if that zero is sharp. The strongest peak of energy loss can lie far higher."], "caution": "The crystal's structure or ground state is in some doubt; see the notes after the results.", "structure": {"cell": {"a": 5.341, "c": 3.738}, "sites": [["Ca", "2a", 0, 0, 0], ["B", "4h", 0.139, 0.639, 0.5], ["C", "4h", 0.3404, 0.8404, 0.5]], "relaxed_in": "r²SCAN", "starting_structure": "a calculated one from the Alexandria database"}, "values": {"unscreened_plasma_energy_of_free_electrons_eV": 2.31, "polarisation_of_plasmon_and_onset": "none, as they are those of the mean ε", "lowest_plasmon_eV": 0.66, "interband_onset_eV": 1.02, "width_of_clear_window_above_plasmon_eV": 0.36, "reflectance_percent": {"450 nm": 24, "550 nm": 27, "633 nm": 29, "650 nm": 30}, "permittivity_at_633_nm": {"ε1": 2.5, "ε2": 6.2}, "interband_ε2": {"0.5 eV": 0.0, "0.75 eV": 0.04, "1 eV": 0.68, "1.25 eV": 12, "1.5 eV": 14, "2 eV": 5.9, "3 eV": 4.2, "5 eV": 2.9}, "colour_CIELAB": {"L*": 59, "a*": 1, "b*": 5, "C*": 5}, "sunlight_absorbed_by_an_opaque_piece_percent": 68, "daylight_through_a_10_nm_film_percent": 59, "width_of_hyperbolic_range_eV": 0.3, "absorption_of_a_small_sphere_in_water_um2_per_um3": {"400 to 700 nm": 15, "700 to 1350 nm": 4.3}, "mean_interband_ε2_from_800_to_2500_nm": 5.4}, "ground_state": {"method": "r²SCAN", "program": "dft", "energy_above_hull_meV_per_atom": 22, "magnetic_order": "none"}, "notes_on_the_results": {"notes": ["With the transitions between bands, the lowest plasmon lies at 0.66 eV, where the mean ε₁ rises through zero and ε₂, with the free electrons' part, is 1.9. By axis, the lowest plasmons are: 0.59 eV across c and 0.99 eV along c. Along no principal axis does ε₁ rise through zero within 10% of 0.66 eV, so that plasmon, with any clear window above it, belongs to the mean ε alone.", "Up to 8 eV, the mean ε₂ of the transitions between bands has a local peak of 15 at 1.4 eV. It first reaches 1 at 1.02 eV. It stays under 1 from the plasmon up to 1.02 eV, which is a clear window of 0.36 eV.", "At 633 nm, by axis, ε is 1.6 + 9.1i across c and 4.4 + 0.33i along c. Depending on the polarisation, it reflects 38% across c and 13% along c, a contrast of 25 points.", "Between 0.5 and 5 eV, a small sphere of it in water absorbs with its most prominent peak at 0.78 eV, where its cross-section for each volume is 24 μm² per μm³ and ε is −3.3 + 1.1i for the polarisation that absorbs most. The sphere's plasmon needs ε₁ near −3.5 and a small ε₂.", "From 0.63 eV to 0.93 eV the crystal is hyperbolic: ε₁ is negative for one polarisation and positive for another, and in both larger in size than ε₂. The loss matters least at 0.71 eV, where ε is 5.6 + 1.5i across c and −5.1 + 1.5i along c. Its lower end is set by the positive ε₁, and just beyond it ε is 1.6 + 2.2i across c. Its upper end is set by the negative ε₁, and just beyond it ε is −0.57 + 0.67i along c.", "The remaining notes are on the crystal's structure and ground state.", "The crystal lies 22 meV per atom above another structure of this formula, one from the Materials Project in space group I4/mcm."]}, "run_times": {"this_property": ["r²SCAN single point with independent-particle optics (10 atoms, 512 k-points, 71 bands, k·p interpolation between the k-points): 19 s on 4 vCPUs (AMD EPYC)."]}}